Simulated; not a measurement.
{"formula": "Li2In2SiS6", "space_group": "Cc", "property": "Seebeck coefficient against doping and temperature", "of": {"carriers": "electrons"}, "method": {"name": "Boltzmann equation at a constant relaxation time, on HSE06's bands with spin–orbit coupling, as our own script fitted them to its levels and r²SCAN's", "program": "The DFT code and BoltzTraP2 26.3.1", "known_error": "In our only tests with gaps over 1 eV in r²SCAN, on three oxides and TiCoSb, whose gaps reach 2.2 eV, it fell short of all 14 measured coefficients, typically by a third. Our checks add no k-points between the lines that a note describes, so a value can occasionally be off by several times what they show, above all where many bands cross near an edge, as in a supercell."}, "notes": ["Each mass is that of one parabolic band with as many electrons and the same conductivity or Seebeck coefficient.", "The values without an axis are for grains of all orientations side by side. In so low a symmetry the axes are the conductivity's principal ones, which are found anew at each doping and temperature.", "While one sign of carrier conducts, the coefficient depends on how the relaxation time changes with energy, and not on its length. The second set of values has scattering in proportion to the density of states, which in doped crystals missed measurements by more, nearly always falling short, and sometimes had the wrong sign.", "The highest power factor is sought among the dopings of 10¹⁷ to 10²¹ per cm³ that give the coefficient the carriers' own sign, and leave the Fermi level within 0.5 eV of the gap.", "Doping only moves the Fermi level in the static crystal's bands, which is crude at 10²¹ per cm³. Phonon drag and polarons are left out, and whether the crystal can be so doped or so heated isn't calculated.", "The remaining notes are on the crystal's structure and ground state.", "The gap in r²SCAN is typically 20 to 30% too narrow, by our tests."], "caution": "Some of these results are doubtful; see the notes after them.", "values": {"net_doping_per_cm3": [1e+18, 1e+19, 1e+20, 1e+21], "seebeck_coefficient_microvolt_per_K": {"300 K": [-376, -188, -58, null], "600 K": [-468, -274, -108, null], "900 K": [-524, -328, -149, null]}, "seebeck_coefficient_with_scattering_by_density_of_states_microvolt_per_K": {"300 K": [-327, -144, -29, null], "600 K": [-414, -221, -62, null], "900 K": [-464, -269, -92, null]}, "seebeck_coefficient_by_axis_microvolt_per_K": {"best conducting": {"300 K": [-376, -188, -58, null], "600 K": [-468, -274, -108, null], "900 K": [-523, -327, -147, null]}, "second": {"300 K": [-376, -188, -58, null], "600 K": [-469, -274, -109, null], "900 K": [-526, -330, -153, null]}, "third": {"300 K": [-375, -188, -57, null], "600 K": [-467, -272, -106, null], "900 K": [-522, -325, -146, null]}}, "conductivity_over_relaxation_time_1e18_per_ohm_m_s": {"300 K": [0.067, 0.66, 5.8, null], "600 K": [0.063, 0.62, 5.6, null], "900 K": [0.057, 0.57, 5.1, null]}, "conductivity_over_relaxation_time_by_axis_1e18_per_ohm_m_s": {"best conducting": {"300 K": [0.077, 0.75, 6.6, null], "600 K": [0.071, 0.7, 6.3, null], "900 K": [0.065, 0.64, 5.8, null]}, "second": {"300 K": [0.065, 0.64, 5.7, null], "600 K": [0.061, 0.6, 5.4, null], "900 K": [0.056, 0.55, 5.1, null]}, "third": {"300 K": [0.061, 0.59, 5.2, null], "600 K": [0.056, 0.55, 4.9, null], "900 K": [0.051, 0.5, 4.5, null]}}, "fermi_level_above_the_conduction_band_bottom_eV": {"300 K": [-0.05, 0.02, 0.18, null], "600 K": [-0.15, -0.02, 0.16, null], "900 K": [-0.28, -0.1, 0.13, null]}, "conductivity_mass_in_electron_masses": {"300 K": [0.42, 0.43, 0.48, null], "600 K": [0.45, 0.46, 0.51, null], "900 K": [0.49, 0.5, 0.55, null]}, "seebeck_mass_in_electron_masses": {"300 K": [0.4, 0.4, 0.42, null], "600 K": [0.41, 0.41, 0.43, null], "900 K": [0.42, 0.42, 0.43, null]}, "highest_power_factor_over_relaxation_time_1e10_W_per_m_K2_s": {"300 K": 2.5, "600 K": 6.7, "900 K": 11}, "doping_at_that_power_factor_per_cm3": {"300 K": 2e+19, "600 K": 6e+19, "900 K": 1e+20}, "seebeck_coefficient_at_that_power_factor_microvolt_per_K": {"300 K": -134, "600 K": -141, "900 K": -146}, "gap_of_these_bands_eV": 3.26}, "structure": {"cell": {"a": 12.17, "b": 7.077, "c": 12.15, "beta": 110.04}, "sites": [["Li", "4a", 0, 0.101, 0], ["Li", "4a", 0.2082, 0.2937, 0.6599], ["In", "4a", 0.0218, 0.4022, 0.3093], ["In", "4a", 0.344, 0.0694, 0.0046], ["Si", "4a", 0.2741, 0.2322, 0.2483], ["S", "4a", 0.0159, 0.2545, 0.4916], ["S", "4a", 0.2007, 0.2563, 0.0638], ["S", "4a", 0.2065, 0.0142, 0.7998], ["S", "4a", 0.2259, 0.4768, 0.3226], ["S", "4a", 0.3953, 0.2293, 0.6189], ["S", "4a", 0.4587, 0.2428, 0.3046]], "relaxed_in": "r²SCAN", "starting_structure": "a measured one from the Crystallography Open Database"}, "ground_state": {"method": "r²SCAN", "program": "dft", "energy_above_hull_meV_per_atom": 0, "magnetic_order": "none"}, "notes_on_the_results": {"notes": ["The bands are r²SCAN's, corrected by a fit to HSE06's own levels at 36 k-points. Near the edges the fit misses a point that is left out of it by about 3 meV, on average.", "The bands have a gap of 3.26 eV, against a gap of 2.65 eV in r²SCAN with spin–orbit coupling.", "Within 0.3 eV of their bottom, the conduction bands have minima at Γ (one valley).", "The sums count the calculated bands' states within 1.2 eV of the band edges, with BoltzTraP2's limit on the Fermi function's argument (fd._FD_XMAX) set to 60. For the second set, our script finds the mean squared velocity at each energy in bins of 0.005 meV, on up to eight randomly shifted k-meshes.", "BoltzTraP2 interpolated the bands from 389 k-points that symmetry leaves distinct, and misses further points near the edges by about 1 meV. The crystal's lattice planes lie up to 11.4 Å apart, so each k-point near a band edge was put on a line of 12 across the zone, at right angles to those planes. As a check, the sums were repeated with lines of half as many, and with a Fourier series that is smoother from one line to the next, each time with other random shifts. That changes the given tables of Seebeck coefficients and conductivities by 2% or less, with a coefficient's size taken as at least 86 μV/K and at most 500.", "A null Seebeck coefficient at one doping is where the Fermi level would lie over 0.5 eV beyond the gap, which wasn't calculated."]}, "run_times": {"this_property": ["r²SCAN+SOC single point with band energies, 5 runs (22 atoms, 24 k-points): from 10 s (bands at 6 k-points) to 59 s (bands at 86 k-points) on 16 vCPUs, summing to 2.8 min.", "Gaussian-process model of a hybrid's correction to the bands, 3 runs: 1 to 2 s each on 4 vCPUs (AMD EPYC), summing to 4 s.", "HSE06+SOC single point with band energies, 4 runs (22 atoms, 15 k-points, light settings): from 2.6 min (bands at 6 k-points) to 3.6 min (bands at 9 k-points) on 32 vCPUs (Intel Xeon), summing to 12 min.", "r²SCAN+SOC single point with band energies, 3 runs (22 atoms, 24 k-points, bands at 92 k-points): 3.4 to 4.7 min each on 16 vCPUs (Intel Xeon), summing to 12 min.", "BoltzTraP2, band interpolation and Boltzmann transport, 3 runs (22 atoms, 32 bands): from 35 s to 38 s (both of those: 389 irreducible k-points) on 4 vCPUs (AMD EPYC), summing to 1.8 min.", "BoltzTraP2, band interpolation and search for valleys (22 atoms, 32 bands, 119 irreducible k-points): 4 s on 4 vCPUs (AMD EPYC).", "Together these used 11 vCPU-hours."]}}